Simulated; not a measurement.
{"formula": "BaSr3Mn4O12", "space_group": "P-6m2", "property": "band gap and magnetic moments under pressure", "method": {"name": "r²SCAN+U (U = 1.7 eV on Mn), from cells of slightly less and more volume with the shape and atoms relaxed, at 0 K", "program": "dft", "known_error": "In our tests of r²SCAN on nine mostly stiff crystals without moments, the gap's dE/d ln V was on average 1.0 eV from the measured one and its dE/dP 7 meV per GPa, though a soft crystal's error per GPa can be many times that, and those tests say nothing of a magnet's slopes."}, "notes": ["The remaining notes are on the crystal's structure and ground state.", "In our tests on oxides, the gap in r²SCAN with a U missed measured ones by 0.5 eV on average, and was about as often too wide as too narrow.", "r²SCAN+U can choose the wrong magnetic order, or give one to a crystal that really has none."], "structure": {"cell": {"a": 5.499, "c": 9.136}, "sites": [["Ba", "1a", 0, 0, 0], ["Sr", "1d", "1/3", "2/3", 0.5], ["Sr", "2i", "2/3", "1/3", 0.2611], ["Mn", "2g", 0, 0, 0.3635], ["Mn", "2h", "1/3", "2/3", 0.1377], ["O", "3j", 0.4827, 0.5173, 0], ["O", "3k", 0.8486, 0.1514, 0.5], ["O", "6n", 0.1684, 0.8316, 0.2546]], "relaxed_in": "r²SCAN+U (U = 1.7 eV on Mn)", "starting_structure": "a calculated one from the Materials Project"}, "values": {"gap_slope_with_pressure_meV_per_GPa": 20.0, "gap_slope_with_log_volume_eV": -2.72, "least_direct_gap_slope_with_log_volume_eV": -2.72, "log_moment_slope_with_log_volume": 0.41, "hydrostatic_bulk_modulus_GPa": 136}, "ground_state": {"method": "r²SCAN+U", "program": "dft", "energy_above_hull_meV_per_atom": 15, "band_gap_eV": 2.31, "magnetic_order": "antiferromagnetic"}, "notes_on_the_results": {"notes": ["With 2% less and more volume (steps of 0.02 in ln V), and the shape and atoms relaxed, in the same magnetic order, the pressure changes by +2.84 and −2.60 GPa, which is a bulk modulus of 136 GPa. Each 1% of volume changes a by 0.35% and c by 0.29%.", "The r²SCAN+U gap changes by +54 meV when squeezed and by −55 meV when stretched, so dE/d ln V is −2.72 eV and dE/dP is 20.0 meV per GPa.", "The gap stays direct, so the least direct gap has nearly the same slope.", "The integral of the spin density's size, which is 0.64 μB per atom, changes by −0.82% when squeezed and by +0.84% when stretched, so d ln m/d ln V is 0.41."]}, "run_times": {"this_property": ["r²SCAN+U relaxation in a fixed cell, 5 runs (20 atoms, 196 k-points, spin-polarised): from 27 s (2 steps) to 51 s (4 steps) on 16 vCPUs (AMD EPYC), summing to 3.4 min.", "r²SCAN+U single point with band energies, 3 runs (20 atoms, 196 k-points, bands at 29 k-points, spin-polarised): 25 to 27 s each on 16 vCPUs (AMD EPYC), summing to 79 s.", "Together these used 75 vCPU-minutes."]}}